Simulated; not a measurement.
{"formula": "La2MgTiO6", "space_group": "P2_1/c", "property": "doping limits", "method": {"name": "r²SCAN supercells of the charged native defects, at one k-point, corrected for their size, and set against HSE06's band edges", "program": "VASP 6.6.1, with our DFT code for the band edges and the permittivity, and pydefect 0.10.1 for the correction", "known_error": "Where two crystals' limits differed by 0.75 eV or more, the one with the lower value had reached the higher measured carrier density in 26 of 26 p-type pairs, mostly against three oxides, and 36 of 47 n-type ones, and in wide gaps the limits can be too hopeful by 0.7 eV or more."}, "notes": ["The limits are from vacancies of La, Mg, Ti and O; interstitial La, Mg, Ti and O; the antisites O on La, O on Mg, O on Ti, La on O, La on Mg, Mg on O, Ti on O, Ti on La, Ti on Mg, La on Ti, Mg on La and Mg on Ti. Net charges are in brackets, with any spin. With its electrons paired, each is taken at its usual charges, or, if it has none, at growing charges of both signs, up to one that is too great for it, and beyond 4 only as far as its ions' full charges lead. Unpaired electrons are tried where one of those states has a level for them. A listed state needn't be the defect's stable one anywhere in the gap, and at a high charge may include carriers that the host traps beside it. The supercell has 80 atoms, and its images lie 11.1 Å apart. There, at one mean-value k-point, away from Γ, VASP relaxed 144 defect structures with PBEsol, and then, with r²SCAN, each defect's best at each charge that it held. A relaxation stops, often at its first step in the second functional, once it is predicted to gain under 4 meV more in the first or 8 meV in the second, and that gain is counted. One that runs out of steps may have up to 50 meV left. The size correction (after Kumagai and Oba) uses a static permittivity of 30 to 33 by axis.", "A limit is the Fermi level at which the first of these native defects costs nothing, and says nothing of whether a dopant dissolves or is shallow.", "Aligned by the mean electrostatic potential, HSE06's valence-band top lies 0.71 eV below r²SCAN's, and its conduction-band bottom 0.55 eV above r²SCAN's, whose gap is 3.68 eV with the supercell's settings. HSE06 can make a gap this wide too narrow, and both limits too hopeful. In our tests the limits were up to 0.7 eV too hopeful in main-group oxides and nitrides, and the gaps fell shortest in salts, while those of titanates and a tantalate were about right. The chemical potentials are bounded by the crystal's competing phases, calculated in our DFT code with r²SCAN at 0 K, and by O₂ at 1000 K and 1 bar, with free energies from CODATA and the NIST-JANAF tables. Any lower form of its own formula is ignored.", "The remaining notes are on the crystal's structure and ground state.", "In a wide-gap oxide of Ti, V, Nb, Ta, Mo or W, the gap in r²SCAN is typically 0 to 15% below the measured edge of absorption, by our tests."], "caution": "Some of these results are doubtful; see the notes after them.", "structure": {"cell": {"a": 5.559, "b": 5.587, "c": 9.624, "beta": 125.19}, "sites": [["La", "4e", 0.2562, 0.032, 0.7495], ["Mg", "2a", 0, 0, 0], ["Ti", "2d", 0.5, 0, 0.5], ["O", "4e", 0.1795, 0.0172, 0.257], ["O", "4e", 0.2635, 0.7087, 0.0404], ["O", "4e", 0.3341, 0.2212, 0.0421]], "relaxed_in": "r²SCAN", "starting_structure": "a measured one from the Crystallography Open Database"}, "values": {"host_band_gap_eV": 4.94, "p_type_limit_above_valence_band_eV": 1.61, "n_type_limit_below_conduction_band_eV": 0.3, "growth_for_these_limits": "the best for each doping", "are_only_lower_bounds": true}, "ground_state": {"method": "r²SCAN", "program": "our DFT code", "energy_above_hull_meV_per_atom": 0, "magnetic_order": "none"}, "notes_on_the_results": {"notes": ["p-type limit: 1.61 eV, counted from the valence-band top into the gap. With the Fermi level there, Ti on Mg (2+) costs nothing. This is in the growth that favours p-type doping most, with chemical potentials, counted from the elements at 0 K, of −7.56 eV for La, −4.85 eV for Mg, −9.11 eV for Ti and −1.10 eV for O, in equilibrium with O₂ gas at 1000 K and 1 bar, solid MgO from the Materials Project and solid La₂O₃ from the Materials Project.", "In that growth, with the Fermi level at the valence-band top, the formation energies, in the order in which the donors would pin it, are −3.22 eV for Ti on Mg (2+), −1.93 eV for the O vacancy (2+), −2.13 eV for Ti on O (6+), −0.46 eV for interstitial Ti (4+), −0.39 eV for Mg on O (4+), −0.32 eV for La on O (5+), 0.25 eV for Ti on O (5+, spin 1/2), 0.79 eV for interstitial Mg (2+), 0.70 eV for Ti on Mg (+, spin 1/2), 2.53 eV for Mg on O (3+, spin 1/2), 2.65 eV for interstitial Ti (3+, spin 1/2), 0.90 eV for La on Mg (+), 3.75 eV for Ti on O (4+), 3.97 eV for La on O (4+, spin 1/2), 3.03 eV for interstitial La (3+), 1.43 eV for the O vacancy (+, spin 1/2), 1.77 eV for Ti on La (+), 4.02 eV for O on Mg (2+), 6.87 eV for Ti on O (3+, spin 1/2), 7.72 eV for La on O (3+), 5.82 eV for Mg on O (2+), 5.88 eV for O on Ti (2+, spin 1), 6.92 eV for interstitial La (2+, spin 1/2), 4.66 eV for O on Mg (+, spin 1/2), 10.49 eV for Ti on O (2+, spin 1), 11.50 eV for La on O (2+, spin 1/2), 6.44 eV for O on La (+), 6.78 eV for O on Ti (+, spin 3/2), 14.60 eV for Ti on O (+, spin 1/2) and 15.89 eV for La on O (+). For a lower form of La on O (3+) and a lower form of Ti on O (6+) there is only a rough estimate from PBEsol, by which each would pin the Fermi level later. Ti on Mg (2+) has 6 O at 1.98 Å, where Mg had 6 O at 2.07 Å.", "n-type limit: 0.30 eV, counted from the conduction-band bottom into the gap. With the Fermi level there, Mg on Ti (2−) costs nothing. This is in the growth that favours n-type doping most, with chemical potentials, counted from the elements at 0 K, of −1.06 eV for La, −0.70 eV for Mg, −0.25 eV for Ti and −5.43 eV for O, in equilibrium with solid La₂O₃ from the Materials Project, solid Ti₂O from the Materials Project and solid La₄MgTi₃O₁₂ from the Materials Project.", "In that growth, with the Fermi level at the conduction-band bottom, the formation energies, in the order in which the acceptors would pin it, are −0.61 eV for Mg on Ti (2−), 0.58 eV for the La vacancy (3−), 0.49 eV for the Mg vacancy (2−), 1.31 eV for the Ti vacancy (4−), 4.01 eV for O on La (5−), 2.48 eV for interstitial O (2−), 5.76 eV for O on La (4−, spin 1/2), 1.55 eV for Mg on La (−), 6.33 eV for O on Mg (4−), 4.83 eV for the Ti vacancy (3−, spin 1/2), 5.64 eV for O on Mg (3−, spin 1/2), 8.36 eV for O on Ti (4−), 7.21 eV for O on La (3−), 3.03 eV for La on Ti (−), 11.16 eV for O on Ti (3−, spin 1/2), 7.68 eV for O on Mg (2−), 4.10 eV for Mg on Ti (−, spin 1/2), 5.04 eV for interstitial O (−, spin 1/2), 10.19 eV for O on La (2−, spin 1/2), 14.23 eV for O on Ti (2−), 9.00 eV for La on O (−), 10.96 eV for O on Mg (−, spin 1/2), 14.00 eV for O on La (−) and 17.26 eV for O on Ti (−, spin 1/2). Where a defect costs more at a greater charge, by these energies it never takes that charge with the Fermi level in the gap. For a lower form of O on Mg (4−) there is only a rough estimate from PBEsol, by which it would pin the Fermi level later. Mg on Ti (2−) has 6 O at 2.05 Å, where Ti had 6 O at 1.96 Å.", "Interstitial La (4+), O on La (3+), O on La (2+), O on Mg (4+), O on Mg (3+), O on Ti (4+) and O on Ti (3+) are left out, since each doesn't hold that charge here, and takes electrons from the valence band or from distant atoms. O on Ti (6−), O on Ti (5−), La on O (3−), La on O (2−), Mg on O (2−), Mg on O (−), Ti on O (2−) and Ti on O (−) are left out, since each doesn't hold that charge here, and gives electrons to the conduction band or to distant atoms. Whether a defect holds a charge was tested only in PBEsol or r²SCAN, so a state that is left out might be held with the Fermi level between r²SCAN's band edge and HSE06's. The n-type limit lies beyond r²SCAN's own band edge, so such a state could pin the Fermi level sooner. One of the runs for each of Mg on O (3+, spin 1/2) and O on Ti (6−) gave no usable energy, so a cheaper form may have been missed. A hole or an electron in a wide orbital that is made of a band's own states is taken to move with that band's edge from r²SCAN to HSE06. The formation energies above include that change, which is 0.71 eV for Mg on Ti (−, spin 1/2).", "A self-trapped electron in the perfect crystal, which isn't counted here, costs nothing with the Fermi level 0.62 eV below the conduction-band bottom, so by this method it pins the Fermi level there first."]}, "run_times": {"this_property": ["Our DFT code, r²SCAN single point (20 atoms, 36 k-points): 18 s on 4 vCPUs (AMD EPYC).", "Our DFT code, HSE06 single point with band energies (20 atoms, 24 k-points, bands at 3 k-points): 62 s on 16 vCPUs (AMD EPYC).", "Our DFT code, r²SCAN single point with band energies (20 atoms, 72 k-points, bands at 4 k-points): 31 s on 4 vCPUs (AMD EPYC).", "Our DFT code, r²SCAN DFPT Γ-point phonons, permittivity and Born charges with their ground state (20 atoms, 36 k-points, further k-points of its own for the field's response): 52 s on 16 vCPUs (AMD EPYC).", "pydefect, finite-size charge corrections, 199 runs: 1 to 4 s each on 4 vCPUs, summing to 8.9 min.", "Its runs, timed or not, include those on the perfect crystal, and any on an element, but not those behind its hull of competing phases."]}}